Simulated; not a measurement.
{"formula": "Sr2CrPt4Ge3", "space_group": "P-4m2", "property": "electric field gradients and quadrupole couplings", "method": {"name": "r²SCAN", "program": "dft", "known_error": "These runs use the DFT code's usual PAW data, as the ground state did."}, "notes": ["The gradients are for atoms at rest. Vzz is the tensor's principal value of largest size. A coupling is the size of eQVzz/h, for the isotope's tabulated quadrupole moment Q (Stone, IAEA, INDC(NDS)-0833, 2021). A site's number counts its element's sites in the structure's order.", "Spin–orbit coupling is left out, which can move the gradients at and beside Pt. In our tests it moved some heavy elements' by next to nothing, and Bi's in Bi₂Se₃ by over half.", "The gradients are those of the magnetic state, whose order, uneven filling of the orbitals or slight distortion can give a site a gradient or an asymmetry that the structure's symmetry forbids. Where it makes a site's atoms differ, the largest is given. An NQR line leaves out the hyperfine field of that order, which would split it.", "The remaining notes are on the crystal's structure and ground state.", "r²SCAN puts the magnetic metals Cr, Fe and Co too low in energy beside many of their compounds, so one that has been made can seem unstable, most of all where that element is among its competing phases.", "r²SCAN can give a metal moments that are too large, or that the real one lacks, and can choose the wrong order."], "caution": "Some of these results are doubtful; see the notes after them.", "structure": {"cell": {"a": 4.305, "c": 10.563}, "sites": [["Sr", "2g", 0, 0.5, 0.2507], ["Cr", "1a", 0, 0, 0], ["Pt", "1c", 0.5, 0.5, 0.5], ["Pt", "1d", 0, 0, 0.5], ["Pt", "2g", 0, 0.5, 0.8662], ["Ge", "1b", 0.5, 0.5, 0], ["Ge", "2g", 0, 0.5, 0.6297]], "relaxed_in": "r²SCAN", "starting_structure": "a calculated one from the Alexandria database"}, "values": {"sites": {"Sr": {"Vzz_1e21_V_per_m2": 1.5, "asymmetry": 0.05, "isotope": "87Sr", "quadrupole_coupling_size_MHz": 11.0, "highest_NQR_line_MHz": 1.84}, "Cr": {"Vzz_1e21_V_per_m2": 0.58, "asymmetry": 0.0, "isotope": "53Cr", "quadrupole_coupling_size_MHz": 2.1, "highest_NQR_line_MHz": 1.05}, "Pt1": {"Vzz_1e21_V_per_m2": 4.41, "asymmetry": 0.0, "Vzz_axis": "along c"}, "Pt2": {"Vzz_1e21_V_per_m2": -1.06, "asymmetry": 0.0, "Vzz_axis": "along c"}, "Pt3": {"Vzz_1e21_V_per_m2": 19.4, "asymmetry": 0.05, "Vzz_axis": "at right angles to c"}, "Ge1": {"Vzz_1e21_V_per_m2": -2.96, "asymmetry": 0.0, "isotope": "73Ge", "quadrupole_coupling_size_MHz": 14.0, "highest_NQR_line_MHz": 2.34}, "Ge2": {"Vzz_1e21_V_per_m2": -3.5, "asymmetry": 0.25, "isotope": "73Ge", "quadrupole_coupling_size_MHz": 16.6, "highest_NQR_line_MHz": 2.75}}}, "ground_state": {"method": "r²SCAN", "program": "dft", "energy_above_hull_meV_per_atom": 55, "magnetic_order": "antiferromagnetic"}, "notes_on_the_results": {"notes": ["At Pt1, a coarser mesh of k-points changes the gradient by 19%.", "At Pt2, a coarser mesh of k-points changes the gradient by 22%.", "By Löwdin's projections in the DFT code, Pt1's d orbitals hold 9.00 electrons, and dxy + dx²−y² − (dxz + dyz)/2 − dz² is −0.06, with z along the axis of Vzz; Pt2's d orbitals hold 9.00 electrons, and dxy + dx²−y² − (dxz + dyz)/2 − dz² is −0.03, with z along the axis of Vzz; Pt3's d orbitals hold 9.02 electrons, and dxy + dx²−y² − (dxz + dyz)/2 − dz² is −0.06, with z along the axis of Vzz. These counts move charge from anions to cations, so they compare only between sites with like neighbours, and to about 0.03 electron. A positive imbalance makes Vzz more positive, but uneven p orbitals, which aren't counted, often outweigh it.", "The gradient at Pt1, Pt2 and Pt3 is what is left of large parts that cancel.", "At Sr, Cr, Ge1 and Ge2, a coarser mesh of k-points may change the gradient by up to a quarter, or by 0.04 × 10²¹ V/m² where it is small.", "We haven't compared a gradient at Pt1, Pt2 and Pt3 with measurement, so the known error doesn't cover it."]}, "run_times": {"this_property": ["r²SCAN single point with electric field gradients (20 atoms, 512 k-points, spin-polarised): 5.0 min on 16 vCPUs (Intel Xeon).", "r²SCAN single point with electric field gradients on a coarser k-mesh as a check (20 atoms, 243 k-points, spin-polarised): 9.4 min on 4 vCPUs (Intel Xeon).", "r²SCAN single point (20 atoms, 243 k-points, spin-polarised): 51 s on 16 vCPUs (AMD EPYC).", "Together these used 2.2 vCPU-hours."]}}